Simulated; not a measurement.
{"what": "The least recoil energy that knocks Al off a surface, as in sputtering and in the ion step of plasma atomic layer etching", "surface": "bare NiAl(110), then modified (added Cl: 4 in the cell, or 4.3 per nm²)", "kick": "It's given to the Al atom, along the outward normal.", "series": "Other records change the material, its ending, the modifier, its coverage, the kicked atoms or the angle.", "method": "Born–Oppenheimer molecular dynamics in plane-wave PAW DFT, with r²SCAN in VASP, a cutoff of 400 eV and no dipole correction. It has a shifted 2×2 mesh, Gaussian smearing of 0.2 eV, whose free energy it follows, and the PAW files Al, Cl and Ni.", "search": "The kicked atoms are given one common velocity, and the rest start still, at 0 K. Velocity Verlet moves them on VASP's forces, with no thermostat and a time step that keeps each move under about 0.1 Å. As bonds stretch, the electrons are solved again from spin-polarised starts, and a lower state is taken. A trial near the threshold then goes back to about where that state became the lower. The energy that it still gains is added to the outward motion of the kicked atoms and their ligands. A trial ends once the leading atom has turned back, or has come clear, with whatever it carries, by 2.5 Å more than the covalent radii's sum and at least 4 Å, or by 0.8 Å less once it's over the whole slab and pulled by under 0.2 eV/Å. One that does neither in 1.6 ps or 700 steps, or that nears the slab's next image, counts as not leaving. One that is clear counts as leaving if it has energy to spare. That is its kinetic energy along the normal, less the binding that remains and the numerical drift of the total energy, of which a hot molecule, or one with atoms that weren't kicked, is charged only its rise's share. The binding comes from the slab and the fragment calculated apart, each neutral and as it stands. Kicks are tried until one that takes it off and one that doesn't lie within 6%. That assumes that a stronger kick never does less, which can fail where the atom runs into others or can take them with it. Where that seemed likely, a weaker kick was tried too.", "limits": "This is one site and one direction, and counts only the first flight. What leaves is taken to be neutral, and the electrons stay in their lowest state that was found. Their total spin is free to change, which a real flight may be too quick for, and would then cost more. There are no vibrations, which would spread the threshold, and no spin–orbit coupling, which would lower it for a heavy open-shell atom. It isn't the ion energy at which sputtering begins, since an ion passes on only part of its energy, and that has to be turned outwards.", "check_against_measurements": "Three thresholds in r²SCAN were checked against electron-beam damage. A threshold's largest part is the energy to free an atom, which was checked by 24 elements' cohesive energies, without zero-point or spin–orbit terms. In r²SCAN those are a mean of 0.36 eV (6%) off, and the differences between elements 0.51 eV (25%), of which 94% have the right sign. The three thresholds meet the marks that were set beforehand, and those differences miss theirs, of 20%. Neither check has a surface of this sort, so it's unchecked.", "slab": "Al₃₂Ni₃₂Cl₄, over 92 Å². The slab was cut from the bulk crystal, with 4 atomic layers. The lowest 2 are held at the bulk's places. The modified layer is the lowest, in r²SCAN+rVV10 in our DFT code, of those that learned potentials proposed after 7,593 trial structures. A plasma leaves a layer that is less ordered, and often thicker. Its lattice is r²SCAN+rVV10's, from our DFT code. Its free atoms were relaxed in r²SCAN in VASP, to a largest force of 0.04 eV/Å.", "threshold_in_r²SCAN": {"eV": 9.04, "between_eV": [9.031, 9.264], "found": "where the spare energy vanishes, by interpolation", "the_Al_leaves_just_above_it_as": "Al", "ratio_to_the_frozen_removal_energy": 1.55, "note": "After a kick of 9.031 eV, Al comes clear, but too slowly along the normal to get away. It then still has 1.2 eV of sideways motion, and wasn't followed further, so it might bounce off, and a kick under this threshold remove it in the end."}, "the_kicked_atoms": {"about": "In r²SCAN, before the kick. Bonds are judged by distance, up to 1.25 times the covalent radii's sum, but none is counted between a compound's cations, and only one for an H on a non-metal. Bader's charges scatter by about 0.1 e between like atoms.", "kicked_mass_Da": 27.0, "depth_of_the_Al_under_the_highest_atom_Å": 1.92, "bonds_to_the_rest_Å": {"Al–Ni": [2.41, 2.51, 2.52, 2.52, 2.52, 2.53], "Al–Al": [2.81, 2.87, 2.9, 2.92], "Al–Cl": [2.47]}, "in_the_way": "Going straight, a kicked Al would pass 1.67 Å from Cl 65. They're 2.47 Å apart at rest, and their covalent radii sum to 2.23. So it probably has to squeeze past, and the threshold may not be a measure of its bonds alone.", "Bader_charges_e": {"the_kicked_Al": 1.72, "mean_of_the_atoms_that_hold_it": {"Al": 1.79, "Cl": -0.76, "Ni": -1.64}}}, "frozen_removal_energy": {"about": "The energy to take the kicked atoms far away with every atom frozen, theirs and the slab's, as single points on the r²SCAN structure. The slab and the free atoms are each neutral, and each the lowest that a few starting spins led to. The other methods start from r²SCAN's electronic states, and only rVV10 has long-range dispersion. Nothing relaxes, so it's more than a desorption energy.", "eV": {"r²SCAN": 5.84, "r²SCAN+rVV10": 6.06, "PBEsol": 6.12, "RPBE": 4.86}, "the_methods": "agree that it costs energy", "spread_eV": 1.26, "spread_%_of_r²SCAN's": 21.6, "moments_in_r²SCAN_μB": {"free Al": 1, "the slab that is left": 0.0}}, "trials_in_r²SCAN": [{"kick_eV": 8.472, "outcome": "the Al turned back", "after_fs": 271, "steps_calculated": 118, "highest_rise_Å": 5.4, "drift_of_the_total_energy_%_of_the_kick": 1.7}, {"kick_eV": 9.031, "outcome": "Al comes clear, but would fall back", "after_fs": 159, "steps_calculated": 104, "highest_rise_Å": 6.2, "kinetic_energy_along_the_normal_eV": 0.61, "binding_that_remains_eV": 0.53, "spare_eV": -0.01, "gained_by_changes_of_spin_state_eV": 0.04, "drift_of_the_total_energy_%_of_the_kick": 1.1}, {"kick_eV": 9.264, "outcome": "Al leaves", "after_fs": 142, "steps_calculated": 81, "highest_rise_Å": 6.06, "kinetic_energy_along_the_normal_eV": 0.96, "binding_that_remains_eV": 0.5, "spare_eV": 0.36, "gained_by_changes_of_spin_state_eV": 0.03, "drift_of_the_total_energy_%_of_the_kick": 1.0}, {"kick_eV": 9.668, "outcome": "Al leaves", "after_fs": 126, "steps_calculated": 79, "highest_rise_Å": 5.94, "kinetic_energy_along_the_normal_eV": 1.44, "binding_that_remains_eV": 0.5, "spare_eV": 0.84, "gained_by_changes_of_spin_state_eV": 0.03, "drift_of_the_total_energy_%_of_the_kick": 1.0}, {"kick_eV": 10.59, "outcome": "Al leaves", "after_fs": 105, "steps_calculated": 76, "highest_rise_Å": 5.75, "kinetic_energy_along_the_normal_eV": 2.39, "binding_that_remains_eV": 0.55, "spare_eV": 1.75, "gained_by_changes_of_spin_state_eV": 0.03, "drift_of_the_total_energy_%_of_the_kick": 0.9}], "the_slowest_flight_that_left": {"about": "In r²SCAN, after the kick of 9.264 eV. The rise, the kinetic energy and the pull are along the normal, for the centre of mass of the kicked atoms with any ligands that hung on them, less any that have broken away. Their moment is that within the PAW spheres, which hold only part of it.", "columns": ["fs", "rise_Å", "kinetic_energy_eV", "the_cell's_potential_energy_eV", "pull_back_eV_per_Å", "moment_μB"], "rows": [[6.7, 0.54, 8.57, 0.69, 2.68, 0.0], [13.94, 1.07, 6.43, 2.41, 4.76, 0.0], [22.16, 1.58, 4.54, 2.7, 2.38, 0.0], [30.9, 2.05, 3.76, 3.07, 1.17, 0.0], [40.14, 2.52, 3.3, 3.88, 0.9, 0.0], [51.67, 3.05, 2.82, 4.77, 0.89, 0.0], [62.24, 3.51, 2.42, 5.35, 0.89, 0.0], [75.4, 4.03, 1.97, 5.83, 0.83, 0.0], [89.4, 4.53, 1.58, 6.07, 0.72, 0.0], [104.1, 5.0, 1.33, 6.06, 0.5, 0.06], [121.49, 5.51, 1.11, 6.19, 0.36, 0.08], [141.69, 6.06, 0.96, 6.46, 0.2, 0.09]], "hardest_pull_eV_per_Å": 4.76, "at_a_rise_of_Å": 1.07, "as_Al_comes_clear": {"angle_from_the_normal_deg": 49, "kinetic_energy_of_its_sideways_motion_eV": 1.23, "kinetic_energy_of_the_slab_eV": 0.72, "largest_move_of_an_atom_of_the_slab_Å": 1.15}}, "least_energy_of_a_particle_that_could_give_the_kick": {"about": "By the kinematics of one elastic head-on collision, from the r²SCAN threshold. They hold only for one direct hit from behind the atom, as by an electron that has crossed a thin foil, and aren't thresholds for a plasma's ions.", "an_ion_eV": {"He": 20.1, "Ne": 9.23, "Ar": 9.39, "Kr": 12.3, "Xe": 16.0}, "an_electron_keV": 101.0}, "tests_of_the_method": {"The frozen removal energy in r²SCAN on a Γ-centred 3×3 mesh": {"eV": 5.87, "difference_eV": 0.03, "difference_%": 0.5}}, "structure": {"about": "In Å, with atoms counted from 0.", "cell": [[11.43, 0.0, 0.0], [-5.715, 8.082, 0.0], [0.0, 0.0, 22.0]], "symbols": ["Ni", "Ni", "Ni", "Ni", "Ni", "Ni", "Ni", "Ni", "Al", "Al", "Al", "Al", "Al", "Al", "Al", "Al", "Ni", "Ni", "Ni", "Ni", "Ni", "Ni", "Ni", "Ni", "Al", "Al", "Al", "Al", "Al", "Al", "Al", "Al", "Ni", "Ni", "Ni", "Ni", "Ni", "Ni", "Ni", "Ni", "Al", "Al", "Al", "Al", "Al", "Al", "Al", "Al", "Ni", "Ni", "Ni", "Ni", "Ni", "Ni", "Ni", "Ni", "Al", "Al", "Al", "Al", "Al", "Al", "Al", "Al", "Cl", "Cl", "Cl", "Cl"], "positions": [[-2.858, 6.062, 2.0], [0.0, 2.021, 2.0], [0.0, 6.062, 2.0], [2.858, 2.021, 2.0], [2.858, 6.062, 2.0], [5.715, 2.021, 2.0], [5.715, 6.062, 2.0], [8.572, 2.021, 2.0], [4.286, 0.0, 2.0], [1.429, 4.041, 2.0], [7.144, 0.0, 2.0], [4.286, 4.041, 2.0], [10.001, 0.0, 2.0], [7.144, 4.041, 2.0], [1.429, 0.0, 2.0], [-1.429, 4.041, 2.0], [2.858, 0.0, 4.021], [0.0, 4.041, 4.021], [5.715, 0.0, 4.021], [2.858, 4.041, 4.021], [8.572, 0.0, 4.021], [5.715, 4.041, 4.021], [0.0, 0.0, 4.021], [-2.858, 4.041, 4.021], [4.286, 2.021, 4.021], [1.429, 6.062, 4.021], [7.144, 2.021, 4.021], [4.286, 6.062, 4.021], [-1.429, 2.021, 4.021], [-4.286, 6.062, 4.021], [1.429, 2.021, 4.021], [-1.429, 6.062, 4.021], [2.868, 2.065, 6.049], [0.001, 6.077, 6.035], [5.695, 2.059, 6.041], [2.837, 6.092, 6.124], [8.548, 2.04, 6.075], [5.703, 6.096, 6.099], [0.024, 2.041, 6.092], [-2.828, 6.089, 5.965], [4.287, 4.083, 6.077], [7.136, 0.039, 6.032], [7.123, 4.07, 6.04], [10.0, 0.035, 6.046], [-1.425, 4.053, 6.011], [1.438, 0.018, 6.01], [1.426, 4.074, 6.005], [4.299, 0.027, 5.976], [2.773, 3.989, 7.951], [5.655, 0.025, 7.914], [5.749, 4.058, 8.04], [8.544, -0.003, 7.974], [-2.836, 4.083, 7.895], [0.044, -0.009, 7.939], [-0.04, 4.045, 7.927], [-2.769, 8.084, 7.869], [4.293, 6.117, 8.144], [7.107, 2.065, 8.137], [-4.195, 6.081, 8.036], [-1.454, 2.081, 8.11], [-1.452, 6.078, 8.126], [1.46, 1.98, 8.125], [1.372, 6.165, 8.131], [4.293, 2.023, 8.123], [-5.117, 9.102, 10.016], [-2.859, 1.264, 9.96], [1.536, 4.665, 9.867], [5.114, 5.186, 10.058]], "held_atoms": [0, 1, 2, 3, 4, 5, 6, 7, 8, 9, 10, 11, 12, 13, 14, 15, 16, 17, 18, 19, 20, 21, 22, 23, 24, 25, 26, 27, 28, 29, 30, 31], "kicked_atoms": [57], "direction_of_the_kick": [0, 0, 1], "moves_of_over_0.2_Å_by_the_end_of_the_trial_at_9.264_eV": {"Ni 51": [0.16, -0.09, 0.26], "Al 56": [0.1, -0.11, 0.16], "Al 57": [-3.03, 1.91, 6.06], "Al 59": [-0.01, 0.05, 0.27], "Cl 64": [0.75, -0.05, -0.03], "Cl 65": [0.51, -1.01, 0.19], "Cl 67": [0.05, -0.15, 0.35]}}, "run_times": ["r²SCAN relaxation in VASP (68 atoms): 1,164 s on 32 vCPUs (AMD EPYC).", "single point in VASP (r²SCAN), 8 runs (67 to 68 atoms): 185 to 672 s each on 32 vCPUs (AMD EPYC, Intel Xeon).", "single points of a free atom or molecule in VASP, in several spin states (r²SCAN) (1 atoms): 30 s on 16 vCPUs (AMD EPYC).", "a leg of a r²SCAN trajectory in VASP, 14 runs (68 atoms): 1,835 to 10,164 s each on 32 vCPUs (AMD EPYC, Intel Xeon).", "single points in VASP (r²SCAN, r²SCAN+rVV10, PBEsol, RPBE), 2 runs (67 to 68 atoms): 357 to 370 s each on 32 vCPUs (AMD EPYC, Intel Xeon).", "single points of a free atom or molecule in VASP, in several spin states (r²SCAN, r²SCAN+rVV10, PBEsol, RPBE) (1 atoms): 40 s on 16 vCPUs (AMD EPYC).", "r²SCAN single point in VASP, with Bader's charges by critic2 (68 atoms): 350 s on 32 vCPUs (AMD EPYC)."]}